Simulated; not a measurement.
{"subject": "Segregation of Cl in place of Cu to the (211) twin boundary of CuAl2 (θ phase)", "series": ["Guests in place of Cu at the (211) twin boundary of CuAl2 (θ phase), in which the guest changes", "Cl in place of Cu at the grain boundaries of CuAl2 (θ phase), in which the boundary changes"], "method": "Plane-wave PAW r²SCAN, at a cutoff of 450 eV, with no spin–orbit coupling, zero-point energy or entropy. The periodic cell has 144 sites and one guest for every 0.74 nm² of the boundary, 8.4 Å from its images. Its size is fixed, and its second boundary, whose atoms are held, is 14.1 Å away. The learned potential PET-MAD proposed forms at the boundary from 43 starts. r²SCAN relaxed 7 of those forms, mostly the likeliest to be lowest. The perfect crystal, in a cell of 96 sites, was searched likewise. Throughout, the perfect crystal included, the guest replaces one Cu atom. It may prefer another sort of site, which isn't compared here. A guest beside a vacancy wasn't tried, and a large one may lie lower there. Relaxations ran to 0.015 eV/Å, looser than the program's default, on 5 k-points with a Gaussian smearing of 0.25 eV. Each energy is a single point on 27 k-points, at a smearing of 0.15 eV, with a search for lower electronic states, extrapolated to no smearing. In those the program solves a few k-points and interpolates to the rest, which isn't its default, and the search's trials take a coarser mesh. The other cells' meshes are about as dense. The other methods are such single points on r²SCAN's lowest structures, scaled to their own volume of CuAl2: PBEsol (390 eV, lengths × 1.0011) and RPBE (390 eV, lengths × 1.0199). Neighbours are an element's atoms up to 1.25 times as far as its nearest. A Bader charge is left out where the program warned that the basins are ill-defined. A segregation energy is a form's energy less that of the guest's lowest form in the perfect crystal, so a negative one means that the boundary binds it. Whether the guest would dissolve or precipitate isn't tested.", "known_errors": "In our tests on 6 cases in conducting compounds, twice the area moved the lowest segregation energy by 0.03 eV on average (3% of the mean size, and at most 0.05 eV), and the change in the work of separation by 0.02 eV on average (2% of the mean size, and at most 0.03 eV). Harder searches on other potentials found a form over 0.05 eV lower, in the bulk or at the boundary, in 1 of 20 random cases, and on the faces in 1 of 20. The wider cells were of NiAl, RuAl and TiN, the searches were in those, ZrN and TaN, and neither had a silicide or an antisite.", "lab_check": "Too few measurements could be compared to pass or fail our segregation energies in conducting compounds. Against the only one, a loosely measured free energy in NiAl, r²SCAN bound the guest too strongly, by 438% of the measured size.", "clean_boundary": {"method": "r²SCAN", "crystal": "θ phase", "disorientation_deg": 68.16, "energy_J_m2": 0.283, "excess_volume_A": -0.0, "work_of_separation_J_m2": 2.2, "roomiest_hole_radius_A": 2.11, "roomiest_hole_radius_in_the_bulk_A": 1.85, "repeat_in_coincidence_cells": 1, "found_by": "A search of 873 trials on interatomic potentials, ranked by the learned PET-MAD, varied the grains' slide, the boundary's number of atoms and its repeat, at the crystal's composition. r²SCAN relaxed the lowest candidates, and this is the lowest of those that ended soundly, or the simplest that ties with it."}, "doubts": ["Some of these results are doubtful; see the notes after them."], "in_the_perfect_crystal": [{"form": "off its site, with one Cu site left empty 2.8 Å away", "r²SCAN": {"site_without_the_guest": {"neighbours": "2 Cu at a mean 2.40 Å and 8 Al at a mean 2.56 Å", "Voronoi_volume_A3": 12.1}, "guest_off_that_site_A": 2.82, "guest_to_neighbours_A": {"Al": [2.3, 2.3, 2.41, 2.42], "Cu": [3.12, 3.12, 3.26, 3.68, 3.69, 3.85, 3.86, 3.86, 3.86]}, "guest_Voronoi_volume_A3": 16.5, "largest_move_of_the_host_A": 0.69}}], "at_the_boundary": [{"form": "off its site, 0.5 Å from the plane, with one Cu site left empty 3.0 Å away", "such_places_per_nm2": 2.71, "r²SCAN": {"site_without_the_guest": {"neighbours": "2 Cu at a mean 2.49 Å and 8 Al at a mean 2.55 Å", "Voronoi_volume_A3": 12.4}, "guest_off_that_site_A": 2.95, "guest_to_neighbours_A": {"Al": [2.28, 2.47, 2.51, 2.75]}, "guest_Voronoi_volume_A3": 17.6, "largest_move_of_the_host_A": 0.96, "segregation_energy_eV": -0.63}}, {"form": "off its site, 1.4 Å from the plane, with one Cu site left empty 2.9 Å away", "such_places_per_nm2": 2.71, "r²SCAN": {"site_without_the_guest": {"neighbours": "2 Cu at a mean 2.40 Å and 8 Al at a mean 2.55 Å", "Voronoi_volume_A3": 12.0}, "guest_off_that_site_A": 2.89, "guest_to_neighbours_A": {"Al": [2.37, 2.41, 2.43, 2.49]}, "guest_Voronoi_volume_A3": 18.1, "largest_move_of_the_host_A": 0.9, "segregation_energy_eV": -0.45}}, {"form": "in place of Cu, 1.3 Å from the plane", "such_places_per_nm2": 2.71, "r²SCAN": {"site_without_the_guest": {"neighbours": "3 Cu at a mean 2.42 Å and 8 Al at a mean 2.67 Å", "Voronoi_volume_A3": 12.7}, "guest_off_that_site_A": 0.81, "guest_to_neighbours_A": {"Al": [2.37, 2.4, 2.43], "Cu": [2.4, 2.79]}, "guest_Voronoi_volume_A3": 15.7, "largest_move_of_the_host_A": 0.41, "segregation_energy_eV": -0.24}}, {"form": "off its site, 0.2 Å from the plane, with one Cu site (the roomiest) left empty 1.8 Å away", "such_places_per_nm2": 2.71, "r²SCAN": {"site_without_the_guest": {"neighbours": "2 Cu at a mean 2.42 Å and 8 Al at a mean 2.58 Å", "Voronoi_volume_A3": 12.7}, "guest_off_that_site_A": 1.78, "guest_to_neighbours_A": {"Al": [2.34, 2.34, 2.46, 2.56], "Cu": [3.03, 3.25, 3.28, 3.36, 3.59]}, "guest_Voronoi_volume_A3": 16.8, "largest_move_of_the_host_A": 0.73, "guest_Bader_charge_e": -1.18, "segregation_energy_eV": -0.16}}, {"form": "in place of Cu, 2.4 Å from the plane (the tightest site)", "such_places_per_nm2": 2.71, "r²SCAN": {"site_without_the_guest": {"neighbours": "3 Cu at a mean 2.48 Å and 7 Al at a mean 2.52 Å", "Voronoi_volume_A3": 11.9}, "guest_off_that_site_A": 0.93, "guest_to_neighbours_A": {"Al": [2.26, 2.33, 2.41], "Cu": [2.71, 3.02, 3.19, 3.29]}, "guest_Voronoi_volume_A3": 15.8, "largest_move_of_the_host_A": 0.55, "guest_Bader_charge_e": -1.18, "segregation_energy_eV": 0.02}}, {"form": "in place of Cu, 4.0 Å from the plane", "such_places_per_nm2": 2.71, "r²SCAN": {"site_without_the_guest": {"neighbours": "2 Cu at a mean 2.44 Å and 8 Al at a mean 2.53 Å", "Voronoi_volume_A3": 11.9}, "guest_off_that_site_A": 1.05, "guest_to_neighbours_A": {"Al": [2.27, 2.3, 2.38, 2.83], "Cu": [2.62, 3.05, 3.24]}, "guest_Voronoi_volume_A3": 15.5, "largest_move_of_the_host_A": 0.53, "guest_Bader_charge_e": -1.21, "segregation_energy_eV": 0.42}}], "lowest_form": {"segregation_energy_eV": {"r²SCAN": -0.63, "PBEsol": -0.74, "RPBE": -0.67}, "agreement": "The methods agree on the sign. In r²SCAN, PBEsol and RPBE the boundary binds the guest. They span 0.11 eV, or 15% of the largest."}, "cohesion": {"method": "The cell is parted at the weakest cut that was found for the clean boundary (others may be as weak) by 13 Å of vacuum, with a dipole correction, and relaxed. The change in the work of separation is the guest's energy on the faces less that in its lowest form at the boundary (Rice and Wang's measure), so a positive one strengthens it and a negative one embrittles it. This is ideal brittle parting, with no plasticity, and it matters only as far as the guest gathers there. r²SCAN relaxed 4 of the potential's forms on the faces.", "lab_check": "Too few measurements could be compared to pass or fail our changes to cohesion in conducting compounds. r²SCAN had the right sign for 0 of 2 guests that mechanical tests find to strengthen NiAl's boundaries, or for 2 of 2 with the guest left where the cut finds it. No other compound was checked.", "with_the_guest_in_its_lowest_form_on_or_just_under_either_face": {"form": "1.7 Å beyond the outermost plane of a face that ends in Al and Cu, with one Cu site left empty on the other face", "r²SCAN": {"site_without_the_guest": {"neighbours": "5 Al at a mean 2.48 Å and 1 Cu at a mean 2.40 Å"}, "guest_to_neighbours_A": {"Al": [2.37, 2.47]}, "largest_move_of_the_host_A": 0.37, "guest_Bader_charge_e": -0.9, "change_in_work_function_eV": 0.22, "segregation_energy_eV": -4.34}, "change_in_work_of_separation_eV_per_guest": {"r²SCAN": -3.71, "PBEsol": -3.48, "RPBE": -3.31}, "at_this_coverage": {"r²SCAN": {"J_m2": -0.81, "percent_of_the_clean_work": -36.6}}, "agreement": "The methods agree on the sign. In r²SCAN, PBEsol and RPBE it lowers the work of separation of the boundary. They span 0.40 eV, or 11% of the largest."}, "with_the_guest_left_where_that_cut_finds_it": "the same form"}, "structure": {"about": "The lowest form at the boundary, relaxed in r²SCAN, in Å, from the guest outwards. The boundary is normal to z.", "cell": [[6.84, -4.802, 0.0], [1.689, 9.603, 0.0], [0.0, 0.0, 28.107]], "atoms": "Cl 0.00 0.00 0.00; Al 1.02 1.71 -1.11; Al -1.16 0.61 2.10; Al -1.76 -1.78 0.10; Al 1.98 -1.63 -1.01; Al 0.62 -2.30 1.64; Al 2.15 -0.04 2.32; Al -2.70 1.51 -0.77; Al 1.42 2.55 1.58; Al 0.38 -1.41 -3.06; Cu -1.75 -1.77 2.49; Cu -3.29 -0.19 1.25; Al -1.89 0.18 -3.03; Cu -1.03 2.52 -2.33; Cu 0.48 1.08 -3.52; Al -0.46 3.74 -0.19; Cu -1.95 -2.29 -2.30; Cu -3.52 -0.77 -1.22; Cu 0.58 1.47 3.58; Al -0.45 -3.80 -0.97; Cu -0.93 3.06 2.32; Al 2.82 0.63 -2.74; Cu 1.82 -3.77 0.06; Al -0.19 -0.87 4.24; Al -3.38 2.33 1.82; Al 1.31 3.49 -3.00; Cu -2.65 4.00 -1.26; Cu -0.25 -3.37 3.64; Al -3.27 -0.27 3.84; Al 1.91 -4.02 -2.60; Cu -0.43 -3.72 -3.55; Cu 1.95 -0.40 -4.79; Al -1.74 1.88 4.55; Cu 2.12 0.00 4.81; Al 3.49 -1.97 -3.41; Al 2.11 -2.48 4.16; Cu -2.48 4.66 1.14; Al 1.23 -4.93 2.25; Al 2.93 2.31 4.19; Al -1.01 2.60 -4.91; Al -0.39 -0.07 -5.67; Al -1.90 -2.19 -4.90; Al -0.10 5.40 1.86; Al 0.59 3.93 4.22; Al -1.07 4.99 -3.03; Al -2.59 -2.98 4.55; Al 1.98 2.08 -5.35; Al 1.13 -2.73 -5.37; Al 1.04 -6.03 -0.48; Al -3.36 0.47 -5.25; Al 0.60 1.51 6.14; Al -2.39 4.52 3.78; Al -1.71 -0.64 6.45; Al -2.29 6.33 -0.82; Cu 1.26 -4.83 4.79; Al -0.23 -3.30 6.16; Al 1.27 -1.17 6.88; Cu 1.13 -5.17 -4.73; Cu 3.48 -1.86 -5.92; Cu -4.07 -1.48 5.95; Al 0.46 4.74 -5.67; Cu -1.85 1.48 -7.05; Cu -1.73 1.83 7.09; Cu -3.22 3.33 5.95; Al 1.99 -0.29 -7.28; Al 3.61 0.99 6.59; Al -2.45 7.01 1.93; Al -0.88 4.16 6.45; Al -2.52 5.26 -5.27; Al 2.57 -6.72 -3.34; Al 0.49 2.36 -7.56; Al -0.36 -2.44 -7.56; Al 2.10 3.61 6.88; Al 2.76 -3.81 6.57; Cu -2.57 -2.97 7.08; Al -2.70 -0.83 -7.67; Cu -0.37 0.02 -8.21; Cu -2.71 -3.31 -7.05; Cu -0.23 0.35 8.25; Al -1.85 3.96 -7.68; Al 3.48 1.83 -8.00; Al 2.64 -2.99 -8.01; Al 1.14 -5.10 -7.26; Al -1.06 -1.97 8.86; Al 2.11 1.20 8.81; Cu 2.63 -6.65 -5.88; Al -0.21 2.83 8.86; Cu -1.08 -4.45 8.25; Al -4.07 -1.44 8.49; Cu 0.48 4.83 -8.21; Cu 1.14 -1.42 -9.36; Cu 1.27 -1.13 9.41; Al -2.58 0.69 9.20; Al 1.26 -3.60 8.81; Al -3.22 3.37 8.49; Al -1.86 1.54 -9.59; Al 1.20 1.05 -9.92; Cu 1.99 3.38 -9.36; Cu 2.12 3.67 9.42; Al -1.21 -1.12 -10.34; Al -2.70 -3.26 -9.59; Al 3.49 -0.55 -9.89; Al 0.35 -3.75 -9.92; Al -0.23 0.38 10.77; Al -1.73 5.50 9.20; Al -0.36 3.68 -10.33; Cu 2.67 -2.87 -10.53; Cu 2.75 -2.58 10.60; Cu 3.52 1.94 -10.53; Cu 3.60 2.22 10.61; Al -2.59 -1.72 11.04; Al 2.65 -5.35 -9.89; Al 2.73 -0.11 11.26; Al -1.75 3.08 11.04; Al -1.07 -4.42 10.77; Al 0.43 -2.32 11.52; Al 1.27 2.48 11.52; Al 1.15 -1.27 -11.88; Cu -2.58 0.76 11.74; Cu -2.70 0.40 -11.76; Al -0.27 1.28 -12.09; Al 1.88 -4.91 11.26; Al 1.99 3.53 -11.88; Al -1.11 -3.52 -12.09; Cu -1.06 -0.80 12.79; Al -2.67 2.84 -12.26; Al 2.65 0.90 -12.56; Al -3.51 -1.97 -12.26; Cu -1.19 -1.07 -12.87; Cu -1.86 5.20 -11.76; Cu -1.74 5.56 11.74; Al 1.81 -3.90 -12.56; Cu -0.22 4.00 12.79; Cu -0.34 3.73 -12.87; Al 1.17 -0.07 13.51; Al -1.10 1.74 13.45; Al 2.78 -2.47 13.17; Al 3.62 2.33 13.17; Al -1.94 -3.06 13.45; Al -3.31 -0.32 13.81; Cu 0.44 -2.44 -14.04; Cu 1.28 2.36 -14.04; Al 0.33 -4.87 13.51; Al -2.47 4.48 13.81"}, "notes_on_the_results": {"doubts": ["A form that counts at the boundary moves three or more of the host's atoms by over 0.6 Å in this narrow cell, so its energy may depend on the coverage. "]}, "run_times": ["relaxations with the learned potential PET-MAD, which propose the guest's sites, 3 runs (96 to 144 atoms): 146 to 277 s each on 16 vCPUs (AMD EPYC, Intel Xeon).", "r²SCAN relaxation, 27 runs (96 to 144 atoms): 61 to 615 s each on 8 vCPUs (AMD EPYC, Intel Xeon).", "r²SCAN single point, with a search for lower electronic states, in the DFT code, 2 runs (96 atoms): 344 to 375 s each on 8 vCPUs (AMD EPYC).", "PBEsol stresses of the perfect crystal, for its lattice, in the DFT code (6 atoms): 51 s on 16 vCPUs (AMD EPYC).", "PBEsol single point, with a search for lower electronic states, in the DFT code, 2 runs (96 atoms): 145 to 161 s each on 8 vCPUs (AMD EPYC).", "RPBE stresses of the perfect crystal, for its lattice, in the DFT code (6 atoms): 49 s on 16 vCPUs (AMD EPYC).", "RPBE single point, with a search for lower electronic states, in the DFT code, 2 runs (96 atoms): 150 to 208 s each on 8 vCPUs (AMD EPYC).", "r²SCAN single point, with a search for lower electronic states, in the DFT code (144 atoms): 36 s on one H100.", "r²SCAN single point, with a search for lower electronic states, in the DFT code, 8 runs (144 atoms): 453 to 913 s each on 16 vCPUs (AMD EPYC).", "PBEsol single point, with a search for lower electronic states, in the DFT code, 2 runs (144 atoms): 260 to 295 s each on 16 vCPUs (AMD EPYC).", "RPBE single point, with a search for lower electronic states, in the DFT code, 2 runs (144 atoms): 260 to 300 s each on 16 vCPUs (AMD EPYC, Intel Xeon).", "r²SCAN single point, with a search for lower electronic states, in the DFT code (144 atoms): 44 s on one H200.", "PBEsol single point, with a search for lower electronic states, in the DFT code, 2 runs (144 atoms): 21 to 23 s each on one H200.", "RPBE single point, with a search for lower electronic states, in the DFT code, 2 runs (144 atoms): 27 to 28 s each on one H200."]}